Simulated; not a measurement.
{"formula": "ErCoO3", "space_group": "Pnma", "property": "refractive index and optical absorption", "method": {"name": "r²SCAN+U by independent particles, moved to HSE06's gap, without excitons, local fields, phonons or spin–orbit coupling", "program": "our DFT code"}, "notes": ["The 4f electrons of Er are held in the core, so every transition from or to them is missing, and the real crystal can absorb light below these onsets.", "The onsets share the error of HSE06's gap. In our tests on eight compounds of Cr, Fe, Co or Ni without moments, HSE06's gap was always wider than the measured one, by 0.5 to 2.3 eV, about as much as it lay above plain r²SCAN's.", "Coordinates of k are in the reciprocal axes of the conventional cell.", "The remaining notes are on the crystal's structure and ground state.", "Er is calculated as trivalent, with its 4f electrons held in the core, so their moment and levels are left out. Its PAW file is pslibrary's, regenerated with an added f projector that was set by agreement with VASP.", "In a compound of low-spin Fe, Co or Ni without moments, the gap in r²SCAN+U can be too wide as well as too narrow."], "caution": "Some of these results are doubtful; see the notes after them.", "structure": {"cell": {"a": 5.401, "b": 7.308, "c": 5.083}, "sites": [["Er", "4c", 0.0734, 0.25, 0.5205], ["Co", "4a", 0, 0, 0], ["O", "4c", 0.4703, 0.25, 0.3968], ["O", "8d", 0.1981, 0.5515, 0.3081]], "relaxed_in": "r²SCAN+U (U = 2.3 eV on Co)", "starting_structure": "a measured one from the Crystallography Open Database"}, "values": {"refractive_index_at_long_wavelengths": 2.33, "electronic_permittivity": 5.44, "refractive_index_at_589_nm": 2.45, "refractive_index_at_589_nm_by_polarisation": {"along a": 2.49, "along b": 2.43, "along c": 2.44}, "birefringence_at_long_wavelengths": 0.05, "birefringence_at_589_nm": 0.062, "abbe_number": 13, "onset_of_direct_absorption_at_1_per_μm_eV": 3.32, "onset_above_band_gap_eV": 0.11, "onset_of_direct_absorption_at_10_per_μm_eV": 3.52, "direct_absorption_at_589_nm_per_μm": 0, "efficiency_of_an_ideal_solar_cell_0.5_μm_thick_by_direct_absorption_percent": 2.2}, "ground_state": {"method": "r²SCAN+U", "program": "our DFT code", "energy_above_hull_meV_per_atom": 0, "magnetic_order_without_4f_moments": "none"}, "notes_on_the_results": {"notes": ["The shift to HSE06's gap, of 1.24 eV, is probably set by d or f levels. It would then be false for the other transitions, and this spectrum far from the real one.", "Every transition is moved up by 1.24 eV, which makes the least direct gap 3.24 eV, as in HSE06. The band gap in HSE06 is 3.21 eV, and without phonons nothing is absorbed between the two.", "The transition across r²SCAN+U's least direct gap, at a point near k = (0, 0.21, 0), is weak: its Kane energy 2|p|²/m is 0.04 eV, as a mean over polarisations (0.00 along a, 0.00 along b and 0.11 along c). That is summed over the 2 transitions within about 0.03 eV of the lowest. The first transition at that point whose mean Kane energy is 1 eV or more lies 0.52 eV higher.", "The polarisations' onsets lie close together: their spread, from where one reaches 1 per μm to where all do, is 0.08 eV.", "Up to 10 eV, the mean ε₂, smoothed by 0.1 eV, has peaks of 5.6 at 4.4 eV and 4.3 at 7.4 eV.", "If this gap lies between the filled and the empty d levels of Co, HSE06 may overstate it, since in pyrite it sets such levels over 1 eV farther apart than GW does (Zhang and Jiang, 2021, Front. Chem. 9, 747972). The onsets would then be too high, and the index too low.", "The remaining notes are on the crystal's structure and ground state.", "Learned potentials relaxed some other structures of this formula and put them higher, and DFT didn't calculate them, so one may still be lower."], "on_the_method": {"known_error": "In our test on pyrite, in which so large a shift was set by d levels, this method put the edge of absorption over 1 eV too high."}}, "run_times": {"this_property": ["Our DFT code, HSE06 single point with band energies (20 atoms, 54 k-points, bands at 9 k-points): 5.0 min on 16 vCPUs (AMD EPYC).", "Our DFT code, r²SCAN+U single point with independent-particle optics (20 atoms, 200 k-points, 100-point k-mesh for the optics, 182 bands, k·p interpolation between the k-points): 2.2 min on 4 vCPUs (AMD EPYC).", "Our DFT code, r²SCAN+U single point with independent-particle optics (20 atoms, 200 k-points, 1 k-point for the optics, 67 empty bands): 43 s on 4 vCPUs (AMD EPYC).", "Together these used 91 vCPU-minutes."]}}